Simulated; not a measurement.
{"formula": "CaY6Se8", "space_group": "Fm-3m", "property": "plasma frequency and Fermi velocity", "method": {"name": "r²SCAN+rVV10", "program": "The DFT code and BoltzTraP2 26.3.1", "known_error": "In our tests on 28 metals, its plasma frequencies missed the measured ones by 13% in the median and were mostly too high, most of all in the magnets Fe and FeSn, at 1.7 and 2.6 times the measured."}, "notes": ["BoltzTraP2 interpolated the bands from 364 irreducible k-points. The sums over the Fermi surface are at 300 K, without spin–orbit coupling. The plasma frequency is Drude's, unscreened. All electrons are taken to have one mean free path λ, which isn't calculated. Correlations that make electrons heavier are left out."], "structure": {"cell": {"a": 11.459}, "sites": [["Ca", "4a", 0, 0, 0], ["Y", "24d", 0, 0.25, 0.25], ["Se", "8c", 0.25, 0.25, 0.25], ["Se", "24e", 0.2537, 0, 0]], "relaxed_in": "r²SCAN+rVV10", "starting_structure": "a calculated one from the Alexandria database"}, "values": {"plasma_frequency_eV": 4.36, "rms_fermi_velocity_1e5_m_per_s": 8.54, "resistivity_times_mean_free_path_1e-16_ohm_m2": 23.0}, "ground_state": {"method": "r²SCAN+rVV10", "program": "dft", "energy_above_hull_meV_per_atom": 14, "magnetic_order": "none"}, "notes_on_the_results": {"notes": ["On their own k-mesh, these sums have 0.25 states per eV and atom at the Fermi level."]}, "run_times": {"this_property": ["r²SCAN+rVV10 single point with band energies, 9 runs (15 atoms, 5×5×5 k-mesh): from 7 s (bands at 16 k-points) to 34 s (bands at 320 k-points) on 16 vCPUs (AMD EPYC), summing to 3.1 min.", "BoltzTraP2, band interpolation and Boltzmann transport, 5 runs (15 atoms, 6 bands): from 7 s (16 irreducible k-points) to 10 s (364 irreducible k-points) on 4 vCPUs (AMD EPYC), summing to 45 s.", "Together these used 53 vCPU-minutes."]}}